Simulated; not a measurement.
{"formula": "C", "space_group": "Fd-3m", "property": "the electronic and static permittivities, Born charges and optical vibrations at Γ", "method": {"name": "the dielectric response, starting from the crystal as relaxed in revPBE+D3", "program": "our DFT code", "run_in": "revPBE+D3", "as_run": ["Our DFT code calculated the response to a field and the vibrations at Γ by perturbation theory in revPBE+D3, for the relaxed crystal."], "by_quantity": ["birefringence: revPBE+D3, of the electrons alone, at long wavelengths; in size", "refractive index: revPBE+D3, of the electrons alone, at long wavelengths"], "in_general": "Perturbation theory gives the electronic permittivity and, except in most magnets, the Born charges. Where it can't take the ground state's functional, another stands in. Harmonic vibrations give the ions' part. Against measurements, r²SCAN's electronic permittivity was typically 5% off (HSE06's 2%), at worst 31% high or 66% low, and the top frequency 3%. Across 120 crystals, r²SCAN's static permittivity was typically 4% off below 20, and 21% above. Our DFT code gives the electrons' response and force constants. A repeat uses VASP. Our own scripts take slopes where runs give only forces or Berry phases, impose symmetry and sum rules, find the modes, and apply Gonze and Lee's formulas."}, "notes": ["Our DFT code calculated the response to a field and the vibrations at Γ by perturbation theory in revPBE+D3, for the relaxed crystal.", "The Born charges are zero by symmetry."], "structure": {"origin_choice": 2, "cell": {"a": 3.554}, "sites": [["C", "8a", 0.125, 0.125, 0.125]], "relaxed_in": "revPBE+D3", "starting_structure": "a measured one from the Crystallography Open Database"}, "values": {"electronic_permittivity": 5.85, "static_permittivity": 5.8, "refractive_index": 2.418, "birefringence": 0, "lowest_optical_vibration_at_Γ_in_cm⁻¹": 1314, "highest_vibration_at_Γ_without_the_longitudinal_shift_in_cm⁻¹": 1314, "highest_vibration_at_Γ_with_the_longitudinal_shift_in_cm⁻¹": 1314}, "notes_on_the_results": {"notes": ["Electronic permittivity ε∞, with the ions held: 5.85. Well below the gap and above the vibrations, the mean gives a refractive index of 2.418.", "No vibration is polar, so the static permittivity is the same.", "Optical vibrations at Γ in cm⁻¹: 1314 (×3)."]}, "run_times": {"this_calculation": ["Our DFT code, revPBE+D3 DFPT Γ-point phonons, permittivity and Born charges with their ground state (2 atoms, 9×9×9 k-mesh, 10×10×10 k-mesh for the field's response in a reduced basis): 3 s on 4 vCPUs (Intel Xeon)."]}}